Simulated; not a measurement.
{"material": "amorphous Si₇₅Na₂₅ oxide", "nominal_atomic_percent": {"Na": 9.52, "O": 61.9, "Si": 28.57}, "how_its_cells_were_made": "The learned potential PET-MAD-S 1.6 cooled 6 melts of about 101 atoms (starting temperature 4100 to 4400 K) at 90 to 97 K/ps, with its pressure corrected to DFT's, to 45% of their starting temperature, and then to 300 K in a few ps. VASP, in r²SCAN+rVV10 without spin, then relaxed each glass's atoms and volume at 0 K. Springs kept the hot anions from pairing. So fast a quench leaves more disorder than a real glass has, and the composition may really crystallise or unmix.", "cell": "Number 6 of 6. One cell's values scatter about the glass's.", "atoms_in_the_cell": {"Na": 10, "O": 63, "Si": 29}, "structure": {"method": "A learned potential's quench, last relaxed in r²SCAN+rVV10 by our DFT code.", "cubic_cell_side_angstrom": 11.22, "positions_angstrom": {"Na": [[10.83, 9.17, 6.54], [6.46, 5.89, 8.3], [2.5, 11.14, 5.05], [9.32, 4.82, 2.62], [4.52, 8.7, 2.5], [8.24, 8.33, 2.4], [10.35, 0.37, 9.43], [1.17, 10.5, 1.03], [1.06, 8.7, 3.89], [1.68, 3.44, 10.4]], "O": [[10.98, 4.75, 6.41], [4.38, 0.37, 6.49], [1.73, 5.86, 1.69], [4.98, 9.07, 6.62], [0.41, 2.04, 4.17], [2.76, 2.06, 7.57], [9.04, 2.49, 2.56], [9.15, 5.74, 4.81], [0.81, 1.78, 9.28], [7.6, 2.59, 9.05], [0.06, 7.29, 5.34], [8.15, 11.09, 9.84], [2.2, 0.92, 2.64], [9.35, 10.44, 7.6], [6.64, 10.94, 7.7], [1.12, 3.37, 2.04], [4.67, 0.22, 3.2], [11.08, 1.16, 1.64], [1.67, 10.83, 7.87], [9.43, 2.23, 11.06], [6.65, 9.8, 2.68], [3.06, 9.26, 9.51], [0.9, 6.81, 10.62], [3.32, 7.43, 0.2], [0.29, 1.46, 6.67], [3.51, 4.12, 0.03], [8.2, 6.31, 1.57], [5.44, 8.6, 10.48], [5.92, 5.31, 0.62], [3.73, 2.52, 5.24], [3.9, 0.94, 0.71], [1.92, 5.88, 8.33], [3.26, 9.19, 4.46], [2.6, 4.54, 3.89], [8.56, 4.8, 7.21], [9.34, 1.26, 4.97], [5.19, 1.44, 9.56], [2.91, 7.59, 6.61], [7.93, 3.46, 4.8], [0.61, 10.17, 10.26], [1.33, 8.43, 1.66], [6.39, 10.65, 5.12], [4.26, 5.41, 6.8], [7.05, 1.25, 3.52], [4.8, 7.13, 4.84], [7.34, 6.74, 10.25], [6.72, 5.68, 5.9], [7.78, 9.1, 0.2], [8.79, 0.11, 1.21], [4.23, 6.96, 8.89], [0.21, 10.7, 4.86], [7.51, 8.79, 8.77], [5.83, 2.74, 0.46], [0.11, 5.14, 3.71], [5.55, 4.11, 9.5], [4.1, 2.74, 2.68], [0.87, 8.33, 8.4], [8.28, 4.48, 10.84], [10.53, 6.17, 8.57], [5.12, 4.54, 4.34], [5.44, 2.66, 7.3], [6.29, 0.14, 0.4], [10.01, 3.68, 8.94]], "Si": [[1.52, 9.72, 9.09], [7.74, 10.73, 0.14], [10.1, 4.82, 7.78], [8.09, 4.85, 5.64], [3.97, 8.07, 10.08], [5.05, 4.13, 11.13], [8.79, 3.26, 9.95], [7.47, 5.72, 0.32], [0.88, 1.89, 2.67], [8.33, 2.07, 4.03], [7.01, 8.31, 10.22], [4.1, 1.95, 6.71], [9.53, 1.54, 1.3], [5.63, 10.55, 6.52], [1.42, 4.78, 2.81], [5.17, 5.7, 5.45], [5.3, 1.31, 11.17], [8.0, 10.32, 8.36], [10.8, 5.83, 5.13], [1.35, 1.25, 7.92], [3.88, 3.57, 4.03], [3.78, 1.21, 2.31], [3.28, 6.44, 7.66], [10.95, 0.94, 5.23], [1.76, 7.21, 0.76], [6.25, 11.02, 3.56], [3.94, 8.34, 5.58], [5.98, 2.68, 8.84], [0.73, 6.84, 9.01]]}}, "density": {"method": "The volume that VASP's r²SCAN+rVV10 gave after the learned potential's quench.", "known_error": "It was 4% from the measured density (root mean square) in 45 oxide glasses and dense films.", "g_per_cm3": 2.41}, "thermal_conductivity": {"method": "Calculated by the harmonic theory of Allen and Feldman, in r²SCAN+rVV10 without spin, by our plane-wave PAW DFT code. That relaxed the cell's atoms again at its volume, to 0.003 eV/Å, and found its force constants by perturbation theory, at 500 eV and Γ. They were interpolated to 4×4×4 wavevectors, with the long-ranged forces of the Born charges. A mode's diffusivity sums its couplings to the others by the heat flux, and we gave that sum's delta function a Gaussian's standard deviation of 1.4 meV, which is four spacings of the lower half of the modes. The modes have Bose–Einstein statistics, and the structure is frozen at every temperature. Anharmonicity, the long free paths of sound waves, any electrons' heat and a film's interfaces are left out.", "known_error": "It usually reads low, and it failed its check on films. For about 55 bulk oxide glasses at room temperature, it gave a median 0.8 of the measured value, and 0.65 to 1.1 for eight in ten. About a quarter of those were measured as diffusivities, which we multiplied by our own heat capacities. For 19 oxide and nitride films the median was 0.8 too, but that range was 0.5 to 1.6, and it predicted the changes between one laboratory's films no better than assuming none. In–Zn and In–Ga–Zn oxides read 0.45 to 0.75, and no oxide of Hf or Zr could be checked. Other temperatures are nearly unchecked, and the cold values can be much lower still, as Si₃N₄'s was at 100 K.", "at_300_k_w_per_m_k": 0.868, "along_x_y_and_z_at_300_k_w_per_m_k": [0.888, 0.86, 0.857], "by_temperature_w_per_m_k": {"100 K": 0.45, "150 K": 0.615, "200 K": 0.728, "250 K": 0.808, "300 K": 0.868, "400 K": 0.951, "500 K": 1.0, "600 K": 1.04}}, "dielectric_response": {"method": "Perturbation theory in r²SCAN+rVV10 by our DFT code, on a shifted 2×2×2 mesh, with the ions' part from the harmonic modes at Γ. One soft mode can dominate that part in a cell.", "known_error": "These weren't themselves checked against measurements. In 356 oxide cells both constants were a median 2% above those of a method in VASP, whose static constant erred by about 25% against measured oxides. That one was 1.6 to 1.8 times too high for five of nine films with much La or Zr, and only 0.4 to 0.6 of the four highest measured constants, those of Nb₂O₅, SrTa₂O₆, LaLuO₃ and a bismuth borate.", "electronic_dielectric_constant": 2.25, "static_dielectric_constant": 5.86, "mean_born_charges_e": {"Na": 1.08, "O": -1.6, "Si": 3.11}}, "run_times": ["r²SCAN+rVV10 relaxation, perturbation theory with a field and Allen–Feldman sums in our DFT code (102 atoms): 508 s on 16 vCPUs (AMD EPYC)."]}